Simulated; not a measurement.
{"formula": "Hf3Zn3N", "space_group": "Fd-3m", "property": "orbital make-up of the electronic states", "method": {"name": "r²SCAN, with Löwdin's projections of the states", "program": "our DFT code", "known_error": "In our tests on 61 crystals, our DFT code and VASP agreed within 0.05 eV on a centre and 1 point on a share nine times in ten, but another choice of orbitals often changes a share by 10 to 60% of itself, and typically moves a centre by 0.1 eV, or by 0.3 for an early metal's d and 0.7 for a metal's p."}, "notes": ["Our DFT code projects the states on free atoms' orbitals, made orthogonal by Löwdin's method, and our own script averages over energy, so counts and shares are approximate.", "A shell's centre is the mean energy of the middle 80% of its filled states, over all its element's atoms, and its marks are the means around their 10% and 90% points. Its count includes its share of the bonds, so a formally empty shell has one too.", "What a shell has below the lowest energy that is counted, as in the 2s bands of N, O and F, is left out, so its count can be short.", "In our tests against measurement (in arXiv:1505.05245 and arXiv:2007.11150), r²SCAN put the d states of Zn and Cd 1.6 to 3.2 eV too high.", "Energies are from the Fermi level, and states are counted down to −12 eV, or −17 for Zn 3d. A shell may have gaps between its marks, so its centre is a mean and needn't be a level. Weight in a distant band can pull a mark far out, and the centre too.", "Densities of states are of both spins, and are converged to about 5%, except beside narrow peaks and in dips. Those at the Fermi level are averaged over about 0.1 eV, so beside a steep edge they take in its tail.", "The rest of the states lies in shells that aren't named, such as most elements' outer s, or in no orbital, as between the atoms. Most metals' empty p shells aren't projected on, so their neighbours' counts and shares take in part of that weight.", "These states are calculated without spin–orbit coupling, which would split Hf 5d."], "values": {"filled_shells": {"Hf 5d": {"electrons_per_atom": 3.2, "centre_eV": -2.44, "lower_mark_eV": -6.3, "upper_mark_eV": -0.3}, "Zn 3d": {"electrons_per_atom": 9.9, "centre_eV": -7.5, "lower_mark_eV": -8.0, "upper_mark_eV": -7.0}, "N 2p": {"electrons_per_atom": 4.1, "centre_eV": -5.39, "lower_mark_eV": -6.7, "upper_mark_eV": -3.8}}, "states_at_the_fermi_level_per_eV_per_atom": 0.46, "mean_states_per_eV_per_atom_in_ranges_from_the_fermi_level": {"−1.5 to 0 eV": 0.5, "−0.3 to 0 eV": 0.72, "0 to 0.3 eV": 0.56, "0 to 1.5 eV": 0.43}, "shares_at_the_fermi_level_percent": {"Hf 5d": 81, "N 2p": 2, "Zn 3d": 2, "the rest": 15}, "states_at_the_fermi_level_per_eV_per_atom_of_its_element": {"Hf 5d": 0.88, "Zn 3d": 0.017, "N 2p": 0.069}}, "structure": {"origin_choice": 2, "cell": {"a": 11.942}, "sites": [["Hf", "48f", 0.4385, 0.125, 0.125], ["Zn", "16c", 0, 0, 0], ["Zn", "32e", 0.2066, 0.2066, 0.2066], ["N", "16d", 0.5, 0.5, 0.5]], "relaxed_in": "r²SCAN", "starting_structure": "a calculated one from the Materials Project"}, "ground_state": {"method": "r²SCAN", "program": "our DFT code", "energy_above_hull_meV_per_atom": 0, "magnetic_order": "none"}, "notes_on_the_results": {"notes": ["Within 1.5 eV of the Fermi level the density of states, per eV and atom and averaged over about 0.1 eV, is highest (0.77) at −0.15 eV. It stays above half of that from −0.38 to +0.38 eV. Within 1.5 eV of the Fermi level it is lowest (0.22) at +1.45 eV."]}, "run_times": {"this_property": ["Our DFT code, r²SCAN single point with density of states (28 atoms, 5×5×5 k-mesh, 10×10×10 k-mesh for the density of states): 48 s on 16 vCPUs (AMD EPYC)."]}}